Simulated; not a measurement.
{"formula": "Ba2TmRuO6", "space_group": "Fm-3m", "property": "dielectric response", "method": {"name": "r²SCAN finite displacements for the vibrations and the Born charges, by forces and Berry phases, and HSE06 perturbation theory for the electronic permittivity, at 0 K, in its magnetic order and averaged over that order's domains", "program": "our DFT code", "known_error": "In our tests of this method on magnetic insulators in which HSE06 gave a value, most of them with a U, the electronic permittivity was typically 5% from the measured one (12 crystals, whose mean errors reached 10%), and the static one typically 7% (15, many measured at room temperature, whose mean errors reached 21%), but no tested crystal had 4f in the core or had a moment on a 4d or 5d metal."}, "notes": ["Perturbation theory here doesn't take r²SCAN with spin, so the electronic permittivity is HSE06's, on the same structure.", "The indices and the reflectance, at normal incidence, hold well below the gap and above the vibrations, and the polarisability is by Clausius and Mossotti's relation.", "Tensors have x along a and y in the plane of a and b, and a Born tensor is that of the atom at its site's listed position, with a row for each direction of the field.", "The listed frequencies are harmonic, at Γ and transverse, with each degenerate set given once. Stability away from Γ wasn't calculated.", "The remaining notes are on the crystal's structure and ground state.", "Tm is calculated as trivalent, with its 4f electrons held in the core, so their moment and levels are left out. Its PAW file is pslibrary's, regenerated with an added f projector that was set by agreement with VASP.", "Tm's empty 4f level may really lie below the conduction band, and narrow the gap.", "r²SCAN can choose the wrong magnetic order, or give one to a crystal that really has none."], "caution": "Some of these results are doubtful; see the notes after them.", "structure": {"cell": {"a": 8.291}, "sites": [["Ba", "8c", 0.25, 0.25, 0.25], ["Tm", "4a", 0, 0, 0], ["Ru", "4b", 0.5, 0.5, 0.5], ["O", "24e", 0.2637, 0, 0]], "relaxed_in": "r²SCAN", "starting_structure": "a calculated one from the Materials Project"}, "values": {"static_permittivity": 24.2, "electronic_permittivity": 5.03, "ionic_permittivity": 19.2, "refractive_index": 2.24, "principal_refractive_indices": [2.243, 2.243, 2.243], "birefringence": 0.0, "reflectance_below_the_gap": 0.147, "electronic_polarisability_Å3_per_formula_unit": 19.5, "static_permittivity_tensor": [[24.2, 0, 0], [0, 24.2, 0], [0, 0, 24.2]], "electronic_permittivity_tensor": [[5.03, 0, 0], [0, 5.03, 0], [0, 0, 5.03]], "born_charges_e": [{"site": "Ba", "mean": 2.73}, {"site": "Tm", "mean": 5.5}, {"site": "Ru", "mean": 5.87}, {"site": "O", "mean": -2.8, "tensor": [[-4.77, 0, 0], [0, -1.82, 0], [0, 0, -1.82]]}], "infrared_active_frequencies_cm-1": [116, 192, 351, 535], "permittivity_that_each_adds": [4.69, 9.21, 2.65, 2.64], "other_optical_frequencies_cm-1": [96, 109, 266, 372, 562, 774], "highest_polar_longitudinal_frequency_cm-1": 716}, "ground_state": {"method": "r²SCAN", "program": "our DFT code", "energy_above_hull_meV_per_atom": 0, "magnetic_order_without_4f_moments": "antiferromagnetic"}, "notes_on_the_results": {"notes": ["Of the 19.2 that the ions add to the mean permittivity, 9.21 comes from the vibration at 192 cm⁻¹ (kinetic energy 51% Tm, 35% O and 13% Ru), 4.69 from that at 116 cm⁻¹ (57% Ba, 20% Tm, 12% O and 11% Ru) and 2.65 from that at 351 cm⁻¹ (53% Ru and 45% O). The polar vibrations' mean frequency, weighted by what each adds and taken over inverse squares, is 175 cm⁻¹.", "The lowest optical vibration's kinetic energy is 100% O, and the highest one's 100% O.", "Where the gap without exact exchange is narrow or closed, as it is here, HSE06's electronic permittivity can be far off.", "Whether it has a gap depends on its magnetic state, since it is a metal in at least one other that was tried.", "The structure's symmetry forbids piezoelectricity.", "For comparison, the crystal was relaxed again and calculated wholly in PBEsol, with a U of 3.5 eV on Ru. Its volume there is 1.9% smaller. Its gap on the k-mesh is then 0.94 eV. That gives a mean electronic permittivity of 6.27 and a static one of 26.6, with the lowest vibration at 66 cm⁻¹. That relaxation, and any run in PBEsol with phonons or Berry phases, count in this record's times, but not in its values.", "The remaining notes are on the crystal's structure and ground state.", "Without a U, the gap in r²SCAN of a compound with moments on an open d shell can be several times too narrow.", "The ground state leaves out spin–orbit coupling, which is strong on Ru, and can change or remove the moments, and with them the order and any gap."]}, "run_times": {"this_property": ["Our DFT code, r²SCAN finite-difference Γ-point phonons with their ground state (20 atoms, 96 k-points, spin-polarised): 8.4 min on 16 vCPUs (AMD EPYC).", "Our DFT code, r²SCAN single point with Berry-phase polarisation, 13 runs (20 atoms, 245 k-points, spin-polarised): 12 to 67 s each on 16 vCPUs (AMD EPYC), summing to 6.4 min.", "Our DFT code, HSE06 single point (20 atoms, 36 k-points, spin-polarised): 4.0 min on 16 vCPUs (AMD EPYC).", "Our DFT code, HSE06 DFPT permittivity and Born charges with their ground state (20 atoms, 36 k-points, 144-point k-mesh for the field's response in a reduced basis, 2×2×2 k-mesh for the exact exchange in that response, spin-polarised): 59 min on 32 vCPUs (Intel Xeon).", "Our DFT code, PBEsol+U single point, 2 runs (20 atoms, spin-polarised): 11 s (36 k-points) and 27 s (150 k-points) on 4 vCPUs (AMD EPYC).", "Our DFT code, PBEsol+U single point (20 atoms, 256 k-points, spin-polarised): 17 s on 16 vCPUs (AMD EPYC).", "Our DFT code, PBEsol+U relaxation (20 atoms, 64 k-points, spin-polarised, 6 steps): 42 s on 16 vCPUs (AMD EPYC).", "Our DFT code, PBEsol+U single point with band energies (20 atoms, 150 k-points, bands at 68 k-points, spin-polarised): 23 s on 16 vCPUs (AMD EPYC).", "Our DFT code, PBEsol+U single point with band energies (20 atoms, 150 k-points, bands at 12 k-points, spin-polarised): 24 s on 4 vCPUs (AMD EPYC).", "Our DFT code, PBEsol+U DFPT Γ-point phonons, permittivity and Born charges with their ground state (20 atoms, 96 k-points, 384-point k-mesh for the field's response in a reduced basis, spin-polarised): 18 min on 16 vCPUs (AMD EPYC).", "Together these used 42 vCPU-hours."]}}